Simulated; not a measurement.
{"film": "amorphous Ga–Zn oxide (Ga:Zn = 5:1)", "defect": "an oxygen vacancy", "method": "Plane-wave PAW DFT in VASP 6.6.1, with the potentials In_d, Ga_d_GW, Zn, O and H, at 450 eV, in a periodic amorphous cell of about 72 metal atoms, made self-consistent at the one k-point (¼, ¼, ¼). Each run begins with a rough one in PBEsol, which in a charged cell gives a BRMIX warning, as it starts from neutral atoms. Every run is a single point at a structure that r²SCAN relaxed in our DFT code, in a cell that a learned potential had quenched. A defect's structure is a minimum from a search about one site. It needn't be the lowest there, nor its charge the stable one. The cell has one defect for about 100 O, and a uniform background cancels any charge. Its O are matched to the perfect film's by the least movement, which also names any vacant site, and a distance from the defect is from the nearest of that site and its H. r²SCAN and LAK are meta-GGAs, and HSE06 is a screened hybrid. A shift is a core electron's binding energy, as XPS sees it, less its element's mean in the perfect cell. An initial-state shift has no hole, and is that of the depth of r²SCAN's 1s level, for the metals too. A shift with the hole comes from the cost in total energy of taking an electron from one atom's O 1s, In 3d, Ga 2p or Zn 2p shell and out of the cell, while the valence electrons relax, without spin, and the atoms and the other core electrons are held. That cost less the 1s level's depth is set against its mean over eight O, or two atoms of that metal, drawn at random from the perfect cell, and the difference is added to the initial-state shift. A defect's cell is aligned with the perfect one on the levels of the half of the atoms that lie furthest from the defect. The atoms described are any hydroxyl's O, the nearest metal to any H on metal and, where electrons are trapped, the nearby metal or pair of metals whose spheres gain most s electrons in r²SCAN. Beside an H, those must also match the metals that hold the electrons in our DFT code. If that leaves no O or no metal, the most changed one is added, which is that within 4 Å whose 1s level the defect moves most, up or down. In, Ga and Zn count as bonded to O within 2.65, 2.35 and 2.5 Å, and to H within 2.45, 2.2 and 2.25, and H to O within 1.3.", "film's_making": "The film is modelled by 8 cubic, periodic and stoichiometric cells of 174 atoms, with no surface and no hydrogen of their own. A learned potential cooled each from a melt, at 10 K/ps from 1,900 to 700 K, at no pressure. r²SCAN relaxed the cells to zero pressure, though a cube keeps a shear stress of about 1 GPa, and aged them: it put a vacancy (neutral, and +2) or a proton at each O, or a hydride beside each metal atom, relaxed, undid that and relaxed again, and kept any form that was over 0.04 eV lower with no O–O or metal–metal bond. A wider search can still find lower ones. A sputtered or ALD film isn't made so, and its structure may differ.", "known_errors": "An initial-state shift can have the wrong sign beside a defect: in our first 450 or so defects, r²SCAN's hole added 0.4 to 1.0 eV at a hydroxyl, and took 0.3 to 1.0 eV from a metal with trapped electrons, 0.2 ± 0.1 from a hydride's metal and 0.1 ± 0.2 from an O beside a vacancy. Beside a charged defect that was alone, with no free carriers, the shifts would be roughly 0.2 eV higher for each positive charge and lower for each negative one, which can be 100% of them, and that isn't added. The few drawn atoms leave the zero of the shifts with a hole unsure by about 0.04 eV, or 8% of a shift of 0.5 eV. In five defects' cells, a cutoff of 600 eV or four k-points moved r²SCAN's shifts by at most 0.01 eV, or 2% of their mean size. Between gases, such shifts were within about 5% of those of PySCF with all electrons, though each metal had only two or three gases. No larger cell was tried, and no second code has repeated a film.", "lab_check": "Against hydroxyls' measured O 1s shifts in eight crystalline hydroxides and oxyhydroxides, r²SCAN's were 14% (0.16 eV) off on average, mostly too small, which passes our bar of 25%. LAK's and HSE06's were 12% off. In amorphous InGaZnO₄, ZnGa₂O₄ and ZnAl₂O₄, seven separations of O 1s from a metal's line, less the same in that metal's own oxide, were 92% (0.23 eV) off in r²SCAN, which misses that bar, though the sources themselves scatter by 0.1 to 0.3 eV. The shifts of metal–metal bonds in GaSe and InSe had the right sign and were 33% too small, but are too few for a test. No shift at a vacancy or a hydride was checked.", "series": "XPS shifts: oxygen vacancies in amorphous Ga–Zn oxide (Ga:Zn = 5:1)", "cell": {"name": "cell 2, site 161", "atoms_with_no_defect": "Ga60 Zn12 O102", "side_Å": 12.89, "film's_density_g/cm³": 5.2}, "charge": "+2", "metals_about_the_vacant_site_in_the_perfect_film": "Ga3Zn", "atoms_within_4_Å_of_the_defect_or_described_below,_by_their_numbers_in_this_cell,_xyz_in_Å": "the vacant site: 0.00 0.00 0.00; Ga 1: 0.74 -0.92 -1.76; O 146: 1.17 -1.82 -0.14; O 141: -1.63 1.27 -0.69; Ga 13: -0.55 2.15 0.48; O 127: -0.36 1.12 2.02; O 167: -1.01 -1.50 -1.99; O 164: 2.44 -0.01 -1.23; Ga 45: 0.62 -0.34 2.68; O 152: 0.97 2.56 -0.56; Zn 65: -2.51 -0.39 -1.30; O 129: 0.18 0.70 -3.00; O 143: -0.13 -2.00 2.38; Ga 36: 2.91 -1.10 0.29; O 86: 2.32 -0.60 2.06; Ga 57: 0.27 -3.08 0.84; Ga 49: -1.20 1.85 -2.39; Ga 55: 2.45 1.83 -1.32; O 153: -3.70 -1.22 -0.11; O 156: -1.15 -3.76 -0.10; O 148: 1.64 -1.76 -3.19", "about_this_form": ["The perfect film here is a lower form of the cell, to which the search for this defect led, though the drawn atoms are the first form's.", "The film doesn't go back once this defect is undone, so its changes include a lasting rearrangement."], "atoms": [{"line": "O 1s of atom 129", "is": "the most changed O within 4 Å", "neighbours_(and_how_many_O_each_metal_has)": "Ga at 1.90 Å (4 O), Ga at 1.90 Å (5 O), Ga at 2.12 Å (5 O), Zn at 2.14 Å (4 O)", "from_the_defect_Å": 3.09, "in_the_perfect_film": "Ga at 1.88 Å (4 O), Ga at 1.88 Å (5 O), Ga at 2.05 Å (6 O)", "moved_from_there_Å": 0.23, "initial-state_shift_in_r²SCAN_eV": 0.5, "of_which_the_change_from_the_perfect_film_eV": 0.82, "shift_with_the_hole_eV": {"r²SCAN": 0.32, "LAK": 0.33, "HSE06": 0.35}}, {"line": "Ga 2p of atom 45", "is": "the most changed metal within 4 Å", "neighbours": "O at 1.83, 1.85, 1.88 and 2.03 Å; nearest metal Ga at 3.01 Å", "from_the_defect_Å": 2.77, "in_the_perfect_film": "O at 1.84, 1.86, 1.86 and 1.87 Å; nearest metal Ga at 2.96 Å", "moved_from_there_Å": 0.96, "initial-state_shift_in_r²SCAN_eV": 0.94, "of_which_the_change_from_the_perfect_film_eV": 0.76, "shift_with_the_hole_eV": {"r²SCAN": 0.89, "LAK": 0.91, "HSE06": 0.96}}], "other_atoms_within_4_Å": {"columns": "the atom (and its neighbours), its distance from the defect in Å, its initial-state shift in r²SCAN, and the change in that from the perfect film, in eV", "rows": ["Ga 1 (5 O, was 6 O) 2.12 0.48 0.69", "O 146 (Ga3) 2.17 0.07 0.55", "O 141 (Ga2Zn) 2.18 0.17 0.52", "Ga 13 (4 O, was 5 O) 2.27 0.15 0.37", "O 127 (Ga3) 2.34 0.82 0.50", "O 167 (GaZn3) 2.69 0.05 0.27", "O 164 (Ga3, was Ga4) 2.73 0.67 0.29", "O 152 (Ga2Zn) 2.80 -0.04 0.36", "Zn 65 (4 O) 2.85 0.24 0.07", "O 143 (Ga2Zn) 3.11 0.31 0.21", "Ga 36 (5 O) 3.13 0.78 0.29", "O 86 (Ga3) 3.16 0.71 0.17", "Ga 57 (4 O) 3.20 0.10 0.35", "Ga 49 (4 O) 3.25 0.27 0.56", "Ga 55 (4 O) 3.33 0.12 0.17", "O 153 (Ga2Zn) 3.90 0.47 -0.10", "O 156 (Ga2Zn) 3.93 -0.11 0.11", "O 148 (Ga3) 4.00 0.54 0.43"]}, "initial-state_shifts_in_r²SCAN_of_the_cell's_101_O": {"mean_change_from_the_perfect_film_of_the_12_within_4_Å_eV": 0.34, "greatest_eV": {"here": 1.22, "at_the_same_sites_in_the_perfect_film": 1.03}, "number_over_+0.8_eV": {"here": 6, "at_the_same_sites_in_the_perfect_film": 3}}, "rough_addition_to_the_shifts_beside_the_defect_if_it_were_alone,_with_no_background_or_free_carriers,_as_a_point_charge_in_the_film's_calculated_static_permittivity_eV": 0.47, "mean_seconds_for_one_hole_on_16_vCPUs,_with_the_last_two_starting_from_r²SCAN's_orbitals": {"the start in PBEsol": 254, "r²SCAN": 313, "LAK": 352, "HSE06": 2502}, "run_times": ["r²SCAN ground state, with core levels and field gradients, in VASP, 2 runs (173 to 174 atoms): 389 to 628 s each on 16 vCPUs (AMD EPYC).", "single points with a core hole in r²SCAN, then LAK, then HSE06, in VASP, 2 runs (173 atoms): 3,215 to 3,633 s each on 16 vCPUs (AMD EPYC, Intel Xeon).", "LAK ground state, with core levels and field gradients, in VASP (173 atoms): 782 s on 16 vCPUs (AMD EPYC).", "HSE06 ground state, with core levels and field gradients, in VASP (173 atoms): 3,607 s on 16 vCPUs (AMD EPYC)."]}